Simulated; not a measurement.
{"formula": "Ba4SbTe2I", "space_group": "P2/m", "property": "refractive index and optical absorption", "method": {"name": "r²SCAN+rVV10 by independent particles, moved to HSE06's gap, without excitons, local fields, phonons or spin–orbit coupling", "program": "dft", "known_error": "In our tests on 54 crystals with direct gaps over 1.2 eV, it missed the refractive index measured below the gap by 3% on average, while Abbe numbers were about a quarter too high, and absorption near the edge was often only half the measured."}, "notes": ["If p, d or f levels of Sb, Te and I form a band edge, spin–orbit coupling mixes them, which can brighten a weak or forbidden transition, though not one that parity forbids, and can shrink the spread between polarisations.", "The remaining notes are on the crystal's structure and ground state.", "Without spin–orbit coupling, a narrow gap in r²SCAN+rVV10 of a compound of Sb, Te, Hg or Tl can be too wide as well as too narrow.", "With spin–orbit coupling a gap in r²SCAN+rVV10 is usually too narrow, so it needn't be nearer the real one than the gap without."], "caution": "Some of these results are doubtful; see the notes after them.", "values": {"refractive_index_at_long_wavelengths": 2.52, "electronic_permittivity": 6.36, "refractive_index_at_589_nm": 2.72, "refractive_index_at_589_nm_by_polarisation": {"at 49° from c": 2.63, "along b": 2.74, "at 30° from a": 2.81}, "birefringence_at_long_wavelengths": 0.062, "birefringence_at_589_nm": 0.187, "abbe_number": null, "onset_of_direct_absorption_at_1_per_μm_eV": 1.08, "onset_above_band_gap_eV": 0.21, "onset_of_direct_absorption_at_10_per_μm_eV": 2.21, "direct_absorption_at_589_nm_per_μm": 9.0, "efficiency_of_an_ideal_solar_cell_0.5_μm_thick_by_direct_absorption_percent": 24.0}, "structure": {"cell": {"a": 8.615, "b": 5, "c": 8.605, "beta": 109.04}, "sites": [["Ba", "2m", 0.2585, 0, 0.768], ["Ba", "2n", 0.2475, 0.5, 0.2381], ["Sb", "1a", 0, 0, 0], ["Te", "1e", 0.5, 0.5, 0], ["Te", "1g", 0.5, 0, 0.5], ["I", "1f", 0, 0.5, 0.5]], "relaxed_in": "r²SCAN+rVV10", "starting_structure": "a calculated one from the Alexandria database"}, "ground_state": {"method": "r²SCAN+rVV10", "program": "dft", "energy_above_hull_meV_per_atom": 23, "magnetic_order": "none"}, "notes_on_the_results": {"notes": ["Every transition is moved up by 0.33 eV, which makes the least direct gap 0.87 eV, as in HSE06. That is also its band gap.", "The transition across r²SCAN+rVV10's least direct gap, at Γ, is weak: its Kane energy 2|p|²/m is 0.23 eV, as a mean over polarisations. The first transition at that point whose mean Kane energy is 1 eV or more lies 1.54 eV higher.", "Some polarisation reaches 1 per μm at 0.89 eV, and at 1.45 eV all of them do, a spread of 0.56 eV. The first polarisation lies along b and the last at 29° from c, 90° apart.", "Up to 8 eV, the mean ε₂, smoothed by 0.1 eV, has a peak of 7.2 at 5.4 eV.", "Light of 589 nm lies above the direct gap, so the index there is the real part of a complex one, which we haven't tested and which can change fast with the wavelength. The mean index doesn't rise from 656 nm to 486, where it is 2.73 and 2.65, so it has no Abbe number.", "Sunlight (AM1.5G) offers 52.1 mA/cm² above the band gap of 0.87 eV, of which a film 500 nm thick on a mirror, with no reflection at its front, absorbs 45.1. With only the radiative loss of a perfect absorber with that gap, a film's efficiency would be 24.0%.", "Spin–orbit coupling, which is left out, narrows the least direct gap by 0.15 eV, and may move the onsets by as much. The absorption at 589 nm could then be much stronger.", "The onsets share the error of HSE06's gap. In our tests on 27 semiconductors to which it gave under 1 eV, HSE06 missed the measured gap by 0.2 eV on average."]}, "run_times": {"this_property": ["HSE06 single point with band energies (8 atoms, 48 k-points, bands at 3 k-points): 32 s on 16 vCPUs (Intel Xeon).", "r²SCAN+rVV10 single point with independent-particle optics (8 atoms, 96 k-points, 24-point k-mesh for the optics, 130 bands, k·p interpolation between the k-points): 2.2 min on 4 vCPUs (Intel Xeon).", "r²SCAN+rVV10 single point with independent-particle optics (8 atoms, 96 k-points, 1 k-point for the optics, 36 empty bands): 78 s on 4 vCPUs (Intel Xeon).", "Together these used 22 vCPU-minutes."]}}